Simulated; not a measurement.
{"material": "Si₀.₈₇₅Sn₀.₁₂₅/Si₀.₁₈₇₅Ge₀.₈₁₂₅ on Ge(001)", "family": "junctions of silicon, germanium and tin", "design": {"substrate": "Ge", "face": "001", "first": "Si0.875Sn0.125", "second": "Si0.1875Ge0.8125"}, "junction": "Si₀.₈₇₅Sn₀.₁₂₅/Si₀.₁₈₇₅Ge₀.₈₁₂₅ on Ge(001)", "substrate": "Ge", "face": "001", "method": "VASP 6.6.1, with our DFT code for larger cells. Each layer is strained to the substrate's lattice and relaxed in r²SCAN+rVV10. Its band edges are HSE06's, plus the shift that spin–orbit coupling gives the valence edge in r²SCAN. A superlattice of the two, relaxed in r²SCAN, lines them up. An alloy's conduction edge is the centre of its lowest unfolded valley. An alloy's valence edge comes from the centre of its cell's three top levels, split again by the standard three-band formula, with its parents' calculated splitting under this strain and the cell's own strength of spin–orbit coupling. For both layers, our DFT code then relaxed the small cell and several random ones of 256 atoms in r²SCAN+rVV10, under the same strain, and calculated their levels in HSE06. The random cells' mean edges take the place of the small cell's. They are lined up with that cell by the mean potential at their atoms. The two programs' energies are matched at the small cell's highest filled and lowest empty levels, and our DFT code's unfolded weights are scaled to match VASP's in the small cell. The superlattice, the spin–orbit shift and the structures that are shown are the small cell's. In each random cell, the top levels that the strain leaves within 0.1 eV of the highest are averaged and split again, and a valley's centre leaves out levels over 1 eV above its median.", "check_against_measurements": {"summary": "Against 19 measured junctions on (001), the barrier for holes missed by 0.10 eV on average, which passed narrowly. Most were measured by only one laboratory each, 17 have pure silicon as one side, and only three differ in tin, by up to 10%. The four barriers for electrons all join silicon to alloys with at most 35% germanium, so those in germanium-rich or tin alloys are unchecked, as are junctions of germanium with its tin alloys, the (110) face and the gaps.", "properties": {"barrier for holes": {"bar": "met", "least_change_taken_as_resolved": "0.2 eV"}, "barrier for electrons": {"bar": "missed, with only four measured junctions against the six needed, though those were 0.05 eV off on average", "least_change_taken_as_resolved": "0.2 eV"}}}, "limits": "The atoms are at rest and the interfaces abrupt. Each layer is taken as coherent and uniform, whether or not it could be grown so. This method's gaps are mostly too small, by up to about 0.3 eV in cubic III–V compounds, 0.5 in cubic II–VI ones and 0.9 in ZnO, so it can close a narrow gap that is really open. The random cells' standard errors are only from the scatter between them, and their edges aren't known to have converged with their size. A widely spread valley's centre is only a rough stand-in for a band edge, since real states lie below it. It depends a little on how the two programs' energies are matched, and on how far up its levels are counted. Alloys of very unlike anions can have partly localised states above their valence edge. The check against measurements was made without the larger cells, so it doesn't test that step.", "definition": "A barrier is the step in energy that a carrier meets in passing from the first layer into the second, as the mean of the superlattice's two interfaces. For electrons it is the second layer's conduction edge less the first's, and for holes the first layer's valence edge less the second's.", "barriers_eV": {"HSE06": {"electrons": 0.466, "holes": -0.319}, "HSE06 with spin–orbit coupling": {"electrons": 0.466, "holes": -0.348}}, "alignment_as_calculated": "of type II, with electrons in the first layer and holes in the second, whose edges lie 0.38 eV apart", "first_layer": {"material": "Si0.875Sn0.125", "cell": "one special quasirandom structure of 32 atoms, and 4 random cells of 256 for its edges", "unstrained_a_by_Vegards_law_A": 5.569, "mean_strain_in_plane_percent": 1.45, "strain_along_growth_axis_percent": -1.25, "mean_tensile_stress_in_plane_GPa": 2.4, "mean_bond_lengths_A": {"Si–Si": 2.387, "Si–Sn": 2.549, "Sn–Sn": 2.704}, "band_gap_eV": {"HSE06": 0.76, "HSE06 with spin–orbit coupling": 0.733}, "standard_errors_of_the_random_cells_mean_eV": {"valence_edge": 0.008, "conduction_edge": 0.003, "gap": 0.007}, "HSE06_valleys_above_conduction_edge_eV": {"Δ": [0.23, 0.23, 0.0], "X": [0.34, 0.34, 0.15], "L": [0.81, 0.81, 0.81, 0.81], "Γ": [1.9]}, "splitting_of_top_two_valence_bands_from_its_parents_under_this_strain_eV": 0.15, "small_cells_own_highest_level_above_the_valence_edge_eV": 0.033, "structure_before_relaxing": {"cell_A": [[7.99, 0.0, 0.0], [0.0, 7.99, 0.0], [0.0, 0.0, 10.988]], "symbols": ["Si", "Si", "Si", "Si", "Si", "Si", "Si", "Si", "Si", "Si", "Si", "Si", "Si", "Si", "Si", "Si", "Si", "Si", "Si", "Sn", "Si", "Sn", "Si", "Sn", "Si", "Si", "Si", "Si", "Si", "Si", "Sn", "Si"], "positions_A": [[0.0, 0.0, 0.687], [1.998, 0.0, 2.06], [1.998, 1.998, 3.434], [0.0, 1.998, 4.807], [0.0, 0.0, 6.181], [1.998, 0.0, 7.554], [1.998, 1.998, 8.928], [0.0, 1.998, 10.301], [0.0, 3.995, 0.687], [1.998, 3.995, 2.06], [1.998, 5.993, 3.434], [0.0, 5.993, 4.807], [0.0, 3.995, 6.181], [1.998, 3.995, 7.554], [1.998, 5.993, 8.928], [0.0, 5.993, 10.301], [3.995, 0.0, 0.687], [5.993, 0.0, 2.06], [5.993, 1.998, 3.434], [3.995, 1.998, 4.807], [3.995, 0.0, 6.181], [5.993, 0.0, 7.554], [5.993, 1.998, 8.928], [3.995, 1.998, 10.301], [3.995, 3.995, 0.687], [5.993, 3.995, 2.06], [5.993, 5.993, 3.434], [3.995, 5.993, 4.807], [3.995, 3.995, 6.181], [5.993, 3.995, 7.554], [5.993, 5.993, 8.928], [3.995, 5.993, 10.301]]}, "structure_after_relaxing": {"cell_A": [[7.99, 0.0, 0.0], [0.0, 7.99, 0.0], [0.0, 0.0, 10.999]], "symbols": ["Si", "Si", "Si", "Si", "Si", "Si", "Si", "Si", "Si", "Si", "Si", "Si", "Si", "Si", "Si", "Si", "Si", "Si", "Si", "Sn", "Si", "Sn", "Si", "Sn", "Si", "Si", "Si", "Si", "Si", "Si", "Sn", "Si"], "positions_A": [[0.022, -0.0, 0.688], [1.962, -0.016, 2.089], [1.883, 2.011, 3.317], [0.04, 2.011, 4.75], [0.131, -0.009, 6.032], [1.947, -0.039, 7.556], [1.886, 1.997, 8.835], [0.029, 2.025, 10.323], [0.043, 4.007, 0.712], [1.963, 4.008, 2.09], [1.976, 5.968, 3.437], [0.022, 5.975, 4.778], [0.025, 4.002, 6.128], [1.963, 4.027, 7.563], [1.967, 5.988, 8.972], [0.131, 5.984, 10.435], [3.975, -0.088, 0.812], [6.03, -0.037, 2.063], [6.11, 1.994, 3.343], [3.962, 2.007, 4.761], [3.849, -0.114, 6.164], [6.025, 0.069, 7.463], [6.119, 2.125, 8.925], [3.981, 2.018, 10.327], [3.96, 4.089, 0.838], [6.032, 4.03, 2.067], [6.016, 5.992, 3.465], [3.972, 5.964, 4.793], [3.98, 4.085, 6.258], [6.036, 3.941, 7.464], [5.998, 5.89, 9.078], [3.849, 5.981, 10.45]]}}, "second_layer": {"material": "Si0.1875Ge0.8125", "cell": "one special quasirandom structure of 32 atoms, and 4 random cells of 256 for its edges", "unstrained_a_by_Vegards_law_A": 5.609, "mean_strain_in_plane_percent": 0.73, "strain_along_growth_axis_percent": -0.67, "mean_tensile_stress_in_plane_GPa": 1.2, "mean_bond_lengths_A": {"Ge–Ge": 2.45, "Si–Ge": 2.412, "Si–Si": 2.372}, "band_gap_eV": {"HSE06": 0.908, "HSE06 with spin–orbit coupling": 0.851}, "standard_errors_of_the_random_cells_mean_eV": {"valence_edge": 0.001, "conduction_edge": 0.001, "gap": 0.002}, "HSE06_valleys_above_conduction_edge_eV": {"Δ": [0.12, 0.12, 0.0], "L": [0.04, 0.04, 0.04, 0.04], "X": [0.28, 0.28, 0.18], "Γ": [0.42]}, "splitting_of_top_two_valence_bands_from_its_parents_under_this_strain_eV": 0.071, "small_cells_own_highest_level_above_the_valence_edge_eV": 0.003, "structure_before_relaxing": {"cell_A": [[7.99, 0.0, 0.0], [0.0, 7.99, 0.0], [0.0, 0.0, 11.141]], "symbols": ["Ge", "Ge", "Si", "Ge", "Si", "Ge", "Ge", "Ge", "Ge", "Ge", "Ge", "Ge", "Si", "Ge", "Ge", "Ge", "Ge", "Si", "Ge", "Ge", "Ge", "Ge", "Ge", "Ge", "Ge", "Ge", "Si", "Ge", "Ge", "Si", "Ge", "Ge"], "positions_A": [[0.0, 0.0, 0.696], [1.998, 0.0, 2.089], [1.998, 1.998, 3.482], [0.0, 1.998, 4.874], [0.0, 0.0, 6.267], [1.998, 0.0, 7.66], [1.998, 1.998, 9.052], [0.0, 1.998, 10.445], [0.0, 3.995, 0.696], [1.998, 3.995, 2.089], [1.998, 5.993, 3.482], [0.0, 5.993, 4.874], [0.0, 3.995, 6.267], [1.998, 3.995, 7.66], [1.998, 5.993, 9.052], [0.0, 5.993, 10.445], [3.995, 0.0, 0.696], [5.993, 0.0, 2.089], [5.993, 1.998, 3.482], [3.995, 1.998, 4.874], [3.995, 0.0, 6.267], [5.993, 0.0, 7.66], [5.993, 1.998, 9.052], [3.995, 1.998, 10.445], [3.995, 3.995, 0.696], [5.993, 3.995, 2.089], [5.993, 5.993, 3.482], [3.995, 5.993, 4.874], [3.995, 3.995, 6.267], [5.993, 3.995, 7.66], [5.993, 5.993, 9.052], [3.995, 5.993, 10.445]]}, "structure_after_relaxing": {"cell_A": [[7.99, 0.0, 0.0], [0.0, 7.99, 0.0], [0.0, 0.0, 11.143]], "symbols": ["Ge", "Ge", "Si", "Ge", "Si", "Ge", "Ge", "Ge", "Ge", "Ge", "Ge", "Ge", "Si", "Ge", "Ge", "Ge", "Ge", "Si", "Ge", "Ge", "Ge", "Ge", "Ge", "Ge", "Ge", "Ge", "Si", "Ge", "Ge", "Si", "Ge", "Ge"], "positions_A": [[-0.031, -0.001, 0.726], [1.993, 0.026, 2.118], [1.989, 2.001, 3.501], [0.019, 1.998, 4.898], [-0.001, 0.001, 6.255], [1.969, -0.005, 7.632], [1.989, 1.993, 9.048], [-0.013, 1.997, 10.454], [-0.0, 3.995, 0.709], [1.993, 3.968, 2.119], [1.988, 5.989, 3.502], [-0.036, 5.994, 4.898], [-0.029, 3.995, 6.27], [1.97, 4.0, 7.633], [1.99, 5.997, 9.048], [-0.004, 5.992, 10.453], [4.026, -0.001, 0.724], [5.997, -0.026, 2.117], [6.001, 1.971, 3.472], [3.976, 1.999, 4.852], [3.995, 0.001, 6.255], [6.021, 0.005, 7.632], [6.002, 2.025, 9.019], [4.008, 1.997, 10.44], [3.995, 3.995, 0.708], [5.997, 4.022, 2.118], [6.001, 6.019, 3.474], [4.029, 5.993, 4.852], [4.026, 3.995, 6.271], [6.02, 3.991, 7.632], [6.002, 5.966, 9.019], [4.0, 5.992, 10.44]]}}, "superlattice_before_relaxing": {"cell_A": [[7.99, 0.0, 0.0], [0.0, 7.99, 0.0], [0.0, 0.0, 33.212]], "symbols": ["Si", "Si", "Si", "Si", "Si", "Si", "Si", "Si", "Si", "Si", "Si", "Si", "Si", "Si", "Si", "Si", "Si", "Si", "Si", "Sn", "Si", "Sn", "Si", "Sn", "Si", "Si", "Si", "Si", "Si", "Si", "Sn", "Si", "Si", "Si", "Si", "Si", "Si", "Si", "Si", "Si", "Si", "Si", "Si", "Sn", "Si", "Si", "Si", "Si", "Ge", "Ge", "Si", "Ge", "Si", "Ge", "Ge", "Ge", "Ge", "Ge", "Ge", "Ge", "Si", "Ge", "Ge", "Ge", "Ge", "Si", "Ge", "Ge", "Ge", "Ge", "Ge", "Ge", "Ge", "Ge", "Si", "Ge", "Ge", "Si", "Ge", "Ge", "Ge", "Ge", "Si", "Ge", "Ge", "Ge", "Ge", "Ge", "Ge", "Si", "Ge", "Ge", "Ge", "Ge", "Si", "Ge"], "positions_A": [[0.022, 7.99, 0.688], [1.962, 7.974, 2.089], [1.883, 2.011, 3.317], [0.04, 2.011, 4.75], [0.131, 7.981, 6.032], [1.947, 7.951, 7.556], [1.886, 1.997, 8.835], [0.029, 2.025, 10.323], [0.043, 4.007, 0.712], [1.963, 4.008, 2.09], [1.976, 5.968, 3.437], [0.022, 5.975, 4.778], [0.025, 4.002, 6.128], [1.963, 4.027, 7.563], [1.967, 5.988, 8.972], [0.131, 5.984, 10.435], [3.975, 7.902, 0.812], [6.03, 7.953, 2.063], [6.11, 1.994, 3.343], [3.962, 2.007, 4.761], [3.849, 7.876, 6.164], [6.025, 0.069, 7.463], [6.119, 2.125, 8.925], [3.981, 2.018, 10.327], [3.96, 4.089, 0.838], [6.032, 4.03, 2.067], [6.016, 5.992, 3.465], [3.972, 5.964, 4.793], [3.98, 4.085, 6.258], [6.036, 3.941, 7.464], [5.998, 5.89, 9.078], [3.849, 5.981, 10.45], [0.022, 7.99, 11.687], [1.962, 7.974, 13.087], [1.883, 2.011, 14.315], [0.04, 2.011, 15.749], [0.043, 4.007, 11.711], [1.963, 4.008, 13.088], [1.976, 5.968, 14.436], [0.022, 5.975, 15.777], [3.975, 7.902, 11.811], [6.03, 7.953, 13.062], [6.11, 1.994, 14.342], [3.962, 2.007, 15.76], [3.96, 4.089, 11.837], [6.032, 4.03, 13.066], [6.016, 5.992, 14.463], [3.972, 5.964, 15.792], [7.959, 7.989, 17.224], [1.993, 0.026, 18.616], [1.989, 2.001, 19.999], [0.019, 1.998, 21.396], [7.989, 0.001, 22.753], [1.969, 7.986, 24.13], [1.989, 1.993, 25.546], [7.977, 1.997, 26.952], [7.99, 3.995, 17.207], [1.993, 3.968, 18.617], [1.988, 5.989, 19.999], [7.955, 5.994, 21.396], [7.961, 3.995, 22.768], [1.97, 4.0, 24.131], [1.99, 5.997, 25.546], [7.987, 5.992, 26.951], [4.026, 7.989, 17.222], [5.997, 7.965, 18.615], [6.001, 1.971, 19.97], [3.976, 1.999, 21.349], [3.995, 0.001, 22.753], [6.021, 0.005, 24.13], [6.002, 2.025, 25.517], [4.008, 1.997, 26.938], [3.995, 3.995, 17.206], [5.997, 4.022, 18.616], [6.001, 6.019, 19.972], [4.029, 5.993, 21.35], [4.026, 3.995, 22.769], [6.02, 3.991, 24.13], [6.002, 5.966, 25.516], [4.0, 5.992, 26.938], [7.959, 7.989, 28.367], [1.993, 0.026, 29.759], [1.989, 2.001, 31.142], [0.019, 1.998, 32.539], [7.99, 3.995, 28.35], [1.993, 3.968, 29.76], [1.988, 5.989, 31.142], [7.955, 5.994, 32.539], [4.026, 7.989, 28.365], [5.997, 7.965, 29.758], [6.001, 1.971, 31.113], [3.976, 1.999, 32.492], [3.995, 3.995, 28.349], [5.997, 4.022, 29.759], [6.001, 6.019, 31.115], [4.029, 5.993, 32.493]]}, "superlattice_after_relaxing": {"cell_A": [[7.99, 0.0, 0.0], [0.0, 7.99, 0.0], [0.0, 0.0, 33.212]], "symbols": ["Si", "Si", "Si", "Si", "Si", "Si", "Si", "Si", "Si", "Si", "Si", "Si", "Si", "Si", "Si", "Si", "Si", "Si", "Si", "Sn", "Si", "Sn", "Si", "Sn", "Si", "Si", "Si", "Si", "Si", "Si", "Sn", "Si", "Si", "Si", "Si", "Si", "Si", "Si", "Si", "Si", "Si", "Si", "Si", "Sn", "Si", "Si", "Si", "Si", "Ge", "Ge", "Si", "Ge", "Si", "Ge", "Ge", "Ge", "Ge", "Ge", "Ge", "Ge", "Si", "Ge", "Ge", "Ge", "Ge", "Si", "Ge", "Ge", "Ge", "Ge", "Ge", "Ge", "Ge", "Ge", "Si", "Ge", "Ge", "Si", "Ge", "Ge", "Ge", "Ge", "Si", "Ge", "Ge", "Ge", "Ge", "Ge", "Ge", "Si", "Ge", "Ge", "Ge", "Ge", "Si", "Ge"], "positions_A": [[-0.005, 7.948, 0.729], [1.981, 7.949, 2.05], [1.879, 2.022, 3.242], [0.064, 2.014, 4.729], [0.143, 7.973, 5.999], [1.946, 7.948, 7.539], [1.883, 1.998, 8.813], [0.035, 2.032, 10.308], [-0.02, 4.027, 0.695], [1.98, 4.025, 1.984], [2.007, 5.951, 3.397], [0.028, 5.966, 4.727], [0.034, 4.005, 6.103], [1.962, 4.029, 7.547], [1.967, 5.987, 8.955], [0.141, 5.982, 10.427], [4.005, 7.985, 0.772], [6.016, 7.972, 2.084], [6.116, 1.992, 3.368], [3.94, 2.012, 4.735], [3.844, 7.879, 6.145], [6.03, 0.069, 7.44], [6.122, 2.128, 8.91], [3.975, 2.025, 10.312], [4.019, 3.991, 0.739], [6.016, 4.001, 2.074], [5.989, 5.984, 3.445], [3.97, 5.956, 4.79], [3.977, 4.079, 6.248], [6.04, 3.94, 7.445], [5.998, 5.888, 9.07], [3.838, 5.977, 10.441], [0.027, 7.997, 11.664], [1.956, 7.992, 13.079], [1.883, 1.983, 14.387], [-0.035, 1.988, 15.742], [0.059, 4.007, 11.714], [1.957, 4.004, 13.146], [1.967, 6.016, 14.454], [-0.006, 6.008, 15.781], [3.966, 7.906, 11.791], [6.029, 7.954, 13.019], [6.102, 1.998, 14.278], [4.025, 1.987, 15.772], [3.938, 4.09, 11.841], [6.03, 4.04, 13.032], [6.021, 6.001, 14.426], [3.998, 6.01, 15.755], [7.95, 7.996, 17.156], [1.968, 0.01, 18.602], [1.988, 2.007, 19.964], [0.018, 2.001, 21.377], [7.991, 0.013, 22.764], [1.971, 7.991, 24.142], [1.991, 1.993, 25.569], [7.978, 1.997, 26.986], [7.978, 3.994, 17.114], [1.967, 3.989, 18.583], [1.953, 5.987, 20.005], [7.956, 5.992, 21.439], [7.961, 3.984, 22.783], [1.972, 3.994, 24.144], [1.989, 5.996, 25.564], [7.988, 5.989, 26.985], [4.031, 7.869, 17.267], [6.02, 7.94, 18.611], [5.999, 1.974, 19.938], [3.974, 2.003, 21.33], [3.993, 0.002, 22.746], [6.019, 0.01, 24.14], [6.002, 2.027, 25.538], [4.009, 1.996, 26.96], [4.001, 4.121, 17.223], [6.02, 4.049, 18.598], [6.036, 6.018, 19.991], [4.026, 5.992, 21.331], [4.025, 3.996, 22.765], [6.019, 3.987, 24.14], [6.005, 5.964, 25.532], [4.001, 5.989, 26.961], [7.96, 7.988, 28.41], [2.007, 0.028, 29.798], [2.002, 1.988, 31.208], [0.018, 1.982, 32.594], [7.993, 3.992, 28.404], [2.008, 3.961, 29.817], [2.014, 5.995, 31.189], [7.948, 6.0, 32.529], [4.028, 7.992, 28.388], [5.985, 7.966, 29.795], [5.992, 1.96, 31.174], [3.981, 1.982, 32.597], [3.995, 3.988, 28.38], [5.985, 4.015, 29.807], [5.979, 6.023, 31.149], [4.04, 6.0, 32.593]]}, "run_times": ["r²SCAN+rVV10 relaxation of the 32-atom cell in our DFT code, 2 runs (32 atoms): 12 to 27 s each on 16 vCPUs (Intel Xeon).", "HSE06 levels of the 32-atom cell in our DFT code, 2 runs (32 atoms): 17 to 25 s each on 16 vCPUs (AMD EPYC).", "r²SCAN+rVV10 relaxation of a random cell of 256 atoms in our DFT code, 8 runs (256 atoms): 85 to 154 s each on 32 vCPUs (AMD EPYC, Intel Xeon).", "HSE06 levels of a random cell of 256 atoms in our DFT code, 7 runs (256 atoms): 14 to 25 s each on one H200.", "HSE06 levels of a random cell of 256 atoms in our DFT code (256 atoms): 18 s on one H100."]}